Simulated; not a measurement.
{"series": "Core levels of the products of the adsorption of Cl2 on the metals, nitrides and oxides that meet in selective deposition", "what_changes": "the surface", "about": "These values are gathered from the members' own records, and the series may have further members that aren't given here. A pair of members is compared in the methods that have both. The methods disagree on it if two put it in opposite orders, each by more than any stated margin, and it's otherwise too close to tell if one is within that margin. Signs are counted likewise. A percentage is null where the mean size is within the margin. Agreement between methods doesn't show that they're right.", "quantities": [{"quantity": "Cl 2p3/2 binding energy from the Fermi level, in eV", "methods_and_checks": ["Plane-wave PAW DFT in VASP 6.6.1, as the difference of total energies with and without a core hole, corrected on a surface for the hole's periodic images. Each functional takes the same structure, which r²SCAN+rVV10 in our DFT code relaxed, mostly from a learned potential's proposal. Each element's binding energies are tied to one measured line, so the functionals' agreement on their size shows little, and it's their changes between members that test them. The runs have a frozen core, and on our test molecules r²SCAN's 2p shifts of Al, Si, P and S were on average 6 to 7% larger than all-electron PySCF's, by up to 0.6 eV, and some metals' were off by as large a share or more. A small shift whose initial- and final-state parts nearly cancel can be off by a larger one. A member with unlike atoms of an element gives the sort that its note names. Unless the quantity names an element, that atom can be of another element from one member to the next, as the one that binds comes first. Outside metals each face has its own zero, its vacuum level, so a change of binding energy between faces includes that of their potentials, and spectra wouldn't show it as it stands. Members can differ in their site and coverage, and their own records have the known errors."], "members": [{"member": "bare Cu(111)", "note": "2p3/2 of Cl, bonded to 3 Cu of the surface", "r²SCAN": 198.29, "RPBE": 198.37, "PBEsol": 198.37}, {"member": "bare Co(0001)", "note": "2p3/2 of Cl, bonded to 3 Co of the surface", "r²SCAN": 198.67, "RPBE": 198.72, "PBEsol": 198.73}, {"member": "bare Ru(0001)", "note": "2p3/2 of Cl, bonded to 3 Ru of the surface", "r²SCAN": 198.84, "RPBE": 198.91, "PBEsol": 198.96}, {"member": "Ru(0001), with a quarter layer of O in hcp hollows (2×2)", "note": "2p3/2 of Cl, bonded to 3 Ru of the surface", "r²SCAN": 198.5, "RPBE": 198.59, "PBEsol": 198.66}, {"member": "bare Mo(110)", "note": "2p3/2 of Cl, bonded to 3 Mo of the surface", "r²SCAN": 199.43, "RPBE": 199.46, "PBEsol": 199.49}, {"member": "Mo(110), with half a layer of O in threefold hollows (2×1)", "note": "2p3/2 of Cl, bonded to 3 Mo of the surface", "r²SCAN": 198.92, "RPBE": 198.99, "PBEsol": 199.04}, {"member": "bare W(110)", "note": "2p3/2 of Cl, bonded to 3 W of the surface; its sort is unchecked against measurements", "r²SCAN": 199.63, "RPBE": 199.68, "PBEsol": 199.7}, {"member": "bare TiN(100)", "note": "2p3/2 of Cl, bonded to Ti of the surface; its sort is unchecked against measurements", "r²SCAN": 198.0, "RPBE": 197.99, "PBEsol": 197.96}, {"member": "TiN(111), with a full layer of O in the places of the next N, and H on one O in three", "note": "2p3/2 of Cl, bonded to Ti of the surface; its sort is unchecked against measurements", "r²SCAN": 198.55, "RPBE": 198.52, "PBEsol": 198.53}], "agreement": {"margin": 0.1, "all methods": {"on_each_member's_sign": {"agree": 9, "disagree": 0}, "on_each_pair's_order": {"agree": 33, "disagree": 0, "too_close_to_tell": 3}}, "RPBE against r²SCAN": {"on_each_member's_sign": {"agree": 9, "disagree": 0}, "on_each_pair's_order": {"agree": 34, "disagree": 0, "too_close_to_tell": 2}, "mean_difference": 0.0444, "mean_absolute_difference_as_percent_of_the_mean_size": 0.0, "mean_absolute_difference_in_changes_between_members_as_percent_of_their_mean_size": 7.7}, "PBEsol against r²SCAN": {"on_each_member's_sign": {"agree": 9, "disagree": 0}, "on_each_pair's_order": {"agree": 33, "disagree": 0, "too_close_to_tell": 3}, "mean_difference": 0.0678, "mean_absolute_difference_as_percent_of_the_mean_size": 0.0, "mean_absolute_difference_in_changes_between_members_as_percent_of_their_mean_size": 12.3}}}, {"quantity": "shift from free Cl2's Cl bonded to Cl, in eV", "methods_and_checks": ["Plane-wave PAW DFT in VASP 6.6.1, as the difference of total energies with and without a core hole, corrected on a surface for the hole's periodic images. Each functional takes the same structure, which r²SCAN+rVV10 in our DFT code relaxed, mostly from a learned potential's proposal. Each element's binding energies are tied to one measured line, so the functionals' agreement on their size shows little, and it's their changes between members that test them. The runs have a frozen core, and on our test molecules r²SCAN's 2p shifts of Al, Si, P and S were on average 6 to 7% larger than all-electron PySCF's, by up to 0.6 eV, and some metals' were off by as large a share or more. A small shift whose initial- and final-state parts nearly cancel can be off by a larger one. A member with unlike atoms of an element gives the sort that its note names. Unless the quantity names an element, that atom can be of another element from one member to the next, as the one that binds comes first. Outside metals each face has its own zero, its vacuum level, so a change of binding energy between faces includes that of their potentials, and spectra wouldn't show it as it stands. Members can differ in their site and coverage, and their own records have the known errors."], "members": [{"member": "bare Cu(111)", "note": "2p3/2 of Cl, bonded to 3 Cu of the surface; counted from free Cl2's Cl bonded to Cl", "r²SCAN": -4.77, "RPBE": -4.86, "PBEsol": -4.62}, {"member": "bare Co(0001)", "note": "2p3/2 of Cl, bonded to 3 Co of the surface; counted from free Cl2's Cl bonded to Cl", "r²SCAN": -4.24, "RPBE": -4.34, "PBEsol": -4.08}, {"member": "bare Ru(0001)", "note": "2p3/2 of Cl, bonded to 3 Ru of the surface; counted from free Cl2's Cl bonded to Cl", "r²SCAN": -4.04, "RPBE": -4.06, "PBEsol": -3.78}, {"member": "Ru(0001), with a quarter layer of O in hcp hollows (2×2)", "note": "2p3/2 of Cl, bonded to 3 Ru of the surface; counted from free Cl2's Cl bonded to Cl", "r²SCAN": -4.21, "RPBE": -4.22, "PBEsol": -3.95}, {"member": "bare Mo(110)", "note": "2p3/2 of Cl, bonded to 3 Mo of the surface; counted from free Cl2's Cl bonded to Cl", "r²SCAN": -3.86, "RPBE": -3.93, "PBEsol": -3.67}, {"member": "Mo(110), with half a layer of O in threefold hollows (2×1)", "note": "2p3/2 of Cl, bonded to 3 Mo of the surface; counted from free Cl2's Cl bonded to Cl", "r²SCAN": -3.91, "RPBE": -3.95, "PBEsol": -3.71}, {"member": "bare W(110)", "note": "2p3/2 of Cl, bonded to 3 W of the surface; counted from free Cl2's Cl bonded to Cl; its sort is unchecked against measurements", "r²SCAN": -3.38, "RPBE": -3.48, "PBEsol": -3.29}, {"member": "bare TiN(100)", "note": "2p3/2 of Cl, bonded to Ti of the surface; counted from free Cl2's Cl bonded to Cl; its sort is unchecked against measurements", "r²SCAN": -7.21, "RPBE": -7.22, "PBEsol": -7.05}, {"member": "TiN(111), with a full layer of O in the places of the next N, and H on one O in three", "note": "2p3/2 of Cl, bonded to Ti of the surface; counted from free Cl2's Cl bonded to Cl; its sort is unchecked against measurements", "r²SCAN": -5.89, "RPBE": -5.96, "PBEsol": -5.82}, {"member": "Si(100)-(2×1), with one H on each dimer atom", "note": "2p3/2 of Cl, bonded to Si of the surface; counted from free Cl2's Cl bonded to Cl", "r²SCAN": -4.01, "HSE06": -4.04, "PBEsol": -4.05}, {"member": "amorphous SiO₂ with 4.1 Si–CH₃ per nm²", "note": "2p3/2 of Cl, bonded to Si of the surface; counted from free Cl2's Cl bonded to Cl; its sort is unchecked against measurements", "r²SCAN": -2.5, "HSE06": -2.48, "PBEsol": -2.53}, {"member": "α-cristobalite SiO₂(101) with 2.4 OSiMe₃ and 2.4 OH per nm²", "note": "2p3/2 of Cl, bonded to Si of the surface; counted from free Cl2's Cl bonded to Cl; its sort is unchecked against measurements", "r²SCAN": -3.51, "HSE06": -3.52, "PBEsol": -3.53}], "agreement": {"margin": 0.1, "all methods": {"on_each_member's_sign": {"agree": 12, "disagree": 0}, "on_each_pair's_order": {"agree": 59, "disagree": 0, "too_close_to_tell": 7}}, "PBEsol against r²SCAN": {"on_each_member's_sign": {"agree": 12, "disagree": 0}, "on_each_pair's_order": {"agree": 59, "disagree": 0, "too_close_to_tell": 7}, "mean_difference": 0.121, "mean_absolute_difference_as_percent_of_the_mean_size": 3.2, "mean_absolute_difference_in_changes_between_members_as_percent_of_their_mean_size": 9.6}, "RPBE against r²SCAN": {"on_each_member's_sign": {"agree": 9, "disagree": 0}, "on_each_pair's_order": {"agree": 34, "disagree": 0, "too_close_to_tell": 2}, "mean_difference": -0.0567, "mean_absolute_difference_as_percent_of_the_mean_size": 1.2, "mean_absolute_difference_in_changes_between_members_as_percent_of_their_mean_size": 3.4}, "HSE06 against r²SCAN": {"on_each_member's_sign": {"agree": 3, "disagree": 0}, "on_each_pair's_order": {"agree": 3, "disagree": 0}, "mean_difference": -0.00667, "mean_absolute_difference_as_percent_of_the_mean_size": 0.6, "mean_absolute_difference_in_changes_between_members_as_percent_of_their_mean_size": 3.3}}}, {"quantity": "shift from the substrate's own line, of a surface atom that the species has changed, in eV", "methods_and_checks": ["Plane-wave PAW DFT in VASP 6.6.1, as the difference of total energies with and without a core hole, corrected on a surface for the hole's periodic images. Each functional takes the same structure, which r²SCAN+rVV10 in our DFT code relaxed, mostly from a learned potential's proposal. Each element's binding energies are tied to one measured line, so the functionals' agreement on their size shows little, and it's their changes between members that test them. The runs have a frozen core, and on our test molecules r²SCAN's 2p shifts of Al, Si, P and S were on average 6 to 7% larger than all-electron PySCF's, by up to 0.6 eV, and some metals' were off by as large a share or more. A small shift whose initial- and final-state parts nearly cancel can be off by a larger one. A member with unlike atoms of an element gives the sort that its note names. Unless the quantity names an element, that atom can be of another element from one member to the next, as the one that binds comes first. Outside metals each face has its own zero, its vacuum level, so a change of binding energy between faces includes that of their potentials, and spectra wouldn't show it as it stands. Members can differ in their site and coverage, and their own records have the known errors."], "members": [{"member": "bare Cu(111)", "note": "2p3/2 of surface Cu bonded to 9 Cu, and to Cl of the species", "r²SCAN": -0.22, "RPBE": -0.23, "PBEsol": -0.23}, {"member": "bare Co(0001)", "note": "2p3/2 of surface Co bonded to 9 Co, and to Cl of the species; its own record has a doubt", "r²SCAN": -0.18, "RPBE": -0.2, "PBEsol": -0.21}, {"member": "bare Ru(0001)", "note": "3d5/2 of surface Ru bonded to 9 Ru, and to Cl of the species", "r²SCAN": -0.3, "RPBE": -0.29, "PBEsol": -0.27}, {"member": "Ru(0001), with a quarter layer of O in hcp hollows (2×2)", "note": "3d5/2 of surface Ru bonded to 9 Ru, and to Cl of the species", "r²SCAN": -0.45, "RPBE": -0.41, "PBEsol": -0.39}, {"member": "bare Mo(110)", "note": "3d5/2 of surface Mo bonded to 10 Mo, and to Cl of the species", "r²SCAN": -0.15, "RPBE": -0.17, "PBEsol": -0.16}, {"member": "Mo(110), with half a layer of O in threefold hollows (2×1)", "note": "3d5/2 of surface Mo bonded to O and 10 Mo, and to Cl of the species", "r²SCAN": 0.18, "RPBE": 0.14, "PBEsol": 0.14}, {"member": "bare W(110)", "note": "4f7/2 of surface W bonded to 10 W, and to Cl of the species; its sort is unchecked against measurements", "r²SCAN": -0.13, "RPBE": -0.13, "PBEsol": -0.12}, {"member": "bare TiN(100)", "note": "2p3/2 of surface Ti bonded to 5 N, and to Cl of the species; its sort is unchecked against measurements", "r²SCAN": 0.62, "RPBE": 0.52, "PBEsol": 0.51}, {"member": "TiN(111), with a full layer of O in the places of the next N, and H on one O in three", "note": "2p3/2 of surface Ti bonded to 3 O, and to 2 Cl of the species; its sort is unchecked against measurements", "r²SCAN": 1.34, "RPBE": 1.17, "PBEsol": 1.14}, {"member": "Si(100)-(2×1), with one H on each dimer atom", "note": "2p3/2 of surface Si bonded to H and 2 Si, and to Cl of the species", "r²SCAN": 1.09, "HSE06": 1.07, "PBEsol": 0.94}, {"member": "amorphous SiO₂ with 4.1 Si–CH₃ per nm²", "note": "2p3/2 of surface Si bonded to 3 O, and to Cl of the species; its sort is unchecked against measurements", "r²SCAN": 0.26, "HSE06": 0.28, "PBEsol": 0.27}, {"member": "α-cristobalite SiO₂(101) with 2.4 OSiMe₃ and 2.4 OH per nm²", "note": "2p3/2 of surface Si bonded to O and 2 C, and to Cl of the species; its sort is unchecked against measurements", "r²SCAN": -1.26, "HSE06": -1.25, "PBEsol": -1.11}], "agreement": {"margin": 0.1, "all methods": {"on_each_member's_sign": {"agree": 12, "disagree": 0}, "on_each_pair's_order": {"agree": 57, "disagree": 0, "too_close_to_tell": 9}}, "PBEsol against r²SCAN": {"on_each_member's_sign": {"agree": 12, "disagree": 0}, "on_each_pair's_order": {"agree": 57, "disagree": 0, "too_close_to_tell": 9}, "mean_difference": -0.0242, "mean_absolute_difference_as_percent_of_the_mean_size": 13.1, "mean_absolute_difference_in_changes_between_members_as_percent_of_their_mean_size": 13.5}, "RPBE against r²SCAN": {"on_each_member's_sign": {"agree": 9, "disagree": 0}, "on_each_pair's_order": {"agree": 28, "disagree": 0, "too_close_to_tell": 8}, "mean_difference": -0.0344, "mean_absolute_difference_as_percent_of_the_mean_size": 11.5, "mean_absolute_difference_in_changes_between_members_as_percent_of_their_mean_size": 11.7}, "HSE06 against r²SCAN": {"on_each_member's_sign": {"agree": 3, "disagree": 0}, "on_each_pair's_order": {"agree": 3, "disagree": 0}, "mean_difference": 0.00333, "mean_absolute_difference_as_percent_of_the_mean_size": 1.9, "mean_absolute_difference_in_changes_between_members_as_percent_of_their_mean_size": 1.7}}}, {"quantity": "Cl 2p3/2 binding energy from the clean face's vacuum level, in eV", "methods_and_checks": ["Plane-wave PAW DFT in VASP 6.6.1, as the difference of total energies with and without a core hole, corrected on a surface for the hole's periodic images. Each functional takes the same structure, which r²SCAN+rVV10 in our DFT code relaxed, mostly from a learned potential's proposal. Each element's binding energies are tied to one measured line, so the functionals' agreement on their size shows little, and it's their changes between members that test them. The runs have a frozen core, and on our test molecules r²SCAN's 2p shifts of Al, Si, P and S were on average 6 to 7% larger than all-electron PySCF's, by up to 0.6 eV, and some metals' were off by as large a share or more. A small shift whose initial- and final-state parts nearly cancel can be off by a larger one. A member with unlike atoms of an element gives the sort that its note names. Unless the quantity names an element, that atom can be of another element from one member to the next, as the one that binds comes first. Outside metals each face has its own zero, its vacuum level, so a change of binding energy between faces includes that of their potentials, and spectra wouldn't show it as it stands. Members can differ in their site and coverage, and their own records have the known errors."], "members": [{"member": "Si(100)-(2×1), with one H on each dimer atom", "note": "2p3/2 of Cl, bonded to Si of the surface", "r²SCAN": 203.91, "HSE06": 203.86, "PBEsol": 203.86}, {"member": "amorphous SiO₂ with 4.1 Si–CH₃ per nm²", "note": "2p3/2 of Cl, bonded to Si of the surface; its sort is unchecked against measurements", "r²SCAN": 205.42, "HSE06": 205.42, "PBEsol": 205.38}, {"member": "α-cristobalite SiO₂(101) with 2.4 OSiMe₃ and 2.4 OH per nm²", "note": "2p3/2 of Cl, bonded to Si of the surface; its sort is unchecked against measurements", "r²SCAN": 204.41, "HSE06": 204.38, "PBEsol": 204.38}], "agreement": {"margin": 0.1, "all methods": {"on_each_member's_sign": {"agree": 3, "disagree": 0}, "on_each_pair's_order": {"agree": 3, "disagree": 0}}, "HSE06 against r²SCAN": {"on_each_member's_sign": {"agree": 3, "disagree": 0}, "on_each_pair's_order": {"agree": 3, "disagree": 0}, "mean_difference": -0.0267, "mean_absolute_difference_as_percent_of_the_mean_size": 0.0, "mean_absolute_difference_in_changes_between_members_as_percent_of_their_mean_size": 3.3}, "PBEsol against r²SCAN": {"on_each_member's_sign": {"agree": 3, "disagree": 0}, "on_each_pair's_order": {"agree": 3, "disagree": 0}, "mean_difference": -0.04, "mean_absolute_difference_as_percent_of_the_mean_size": 0.0, "mean_absolute_difference_in_changes_between_members_as_percent_of_their_mean_size": 1.3}}}]}